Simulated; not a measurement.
{"series": "Ions by the loss of dmae from GaMeₙ(dmae), in the gas", "what_changes": "the number of Me ligands, n", "about": "These values are gathered from the members' own records, and the series may have further members that aren't given here. A pair of members is compared in the methods that have both. The methods disagree on it if two put it in opposite orders, each by more than any stated margin, and it's otherwise too close to tell if one is within that margin. Signs are counted likewise. A percentage is null where the mean size is within the margin. Agreement between methods doesn't show that they're right.", "quantities": [{"quantity": "the threshold at 0 K of dissociative attachment, with the electron on what is lost, in eV", "methods_and_checks": ["A threshold is the least energy that an electron has to bring for the parts at rest, with no barrier or resonance calculated, and a negative one means that the step gives out energy. Single points in PySCF, in a triple-zeta basis with diffuse functions (quadruple zeta for CCSD(T)), on ωB97X-D3(BJ) structures, with a shared spin–orbit shift and, unless the value is vertical, zero-point energy. A member may never have been made. Each ion has the lowest form that any start reached. Other isomers weren't searched for, and may lie lower. Thresholds of attachment aren't checked against measurements."], "members": [{"member": "e⁻ + Ga(dmae) → Ga + dmae⁻", "ωB97M-V": 2.65, "PBE0-D3(BJ)": 2.64, "r²SCAN-D4": 2.66, "B2GP-PLYP-D3(BJ)": 2.8, "CCSD(T)": 2.72}, {"member": "e⁻ + GaMe(dmae) → GaMe + dmae⁻", "ωB97M-V": 1.02, "PBE0-D3(BJ)": 1.13, "r²SCAN-D4": 1.24, "B2GP-PLYP-D3(BJ)": 1.21}, {"member": "e⁻ + GaMe2(dmae) → GaMe2 + dmae⁻", "ωB97M-V": 2.98, "PBE0-D3(BJ)": 2.87, "r²SCAN-D4": 2.83, "B2GP-PLYP-D3(BJ)": 3.1}], "agreement": {"margin": 0.05, "all methods": {"on_each_member's_sign": {"agree": 3, "disagree": 0}, "on_each_pair's_order": {"agree": 3, "disagree": 0}}, "PBE0-D3(BJ) against ωB97M-V": {"on_each_member's_sign": {"agree": 3, "disagree": 0}, "on_each_pair's_order": {"agree": 3, "disagree": 0}, "mean_difference": -0.00333, "mean_absolute_difference_as_percent_of_the_mean_size": 3.5, "mean_absolute_difference_in_changes_between_members_as_percent_of_their_mean_size": 11.2}, "r²SCAN-D4 against ωB97M-V": {"on_each_member's_sign": {"agree": 3, "disagree": 0}, "on_each_pair's_order": {"agree": 3, "disagree": 0}, "mean_difference": 0.0267, "mean_absolute_difference_as_percent_of_the_mean_size": 5.7, "mean_absolute_difference_in_changes_between_members_as_percent_of_their_mean_size": 18.9}, "B2GP-PLYP-D3(BJ) against ωB97M-V": {"on_each_member's_sign": {"agree": 3, "disagree": 0}, "on_each_pair's_order": {"agree": 3, "disagree": 0}, "mean_difference": 0.153, "mean_absolute_difference_as_percent_of_the_mean_size": 6.9, "mean_absolute_difference_in_changes_between_members_as_percent_of_their_mean_size": 3.6}}}, {"quantity": "the threshold at 0 K of dissociative ionisation, in eV", "methods_and_checks": ["A threshold is the least energy that an electron has to bring for the parts at rest, with no barrier or resonance calculated, and a negative one means that the step gives out energy. Single points in PySCF, in a triple-zeta basis with diffuse functions (quadruple zeta for CCSD(T)), on ωB97X-D3(BJ) structures, with a shared spin–orbit shift and, unless the value is vertical, zero-point energy. A member may never have been made. Each ion has the lowest form that any start reached. Other isomers weren't searched for, and may lie lower. The check that follows covers only the members that are marked as within it. On 16 measured thresholds of dissociative ionisation (of halomethanes, three hydrides and three carbonyls), ωB97M-V is off by a mean of 0.25 eV (2.1%), which passes the limit of 3% that was set beforehand, as do its trends."], "members": [{"member": "e⁻ + Ga(dmae) → Ga⁺ + dmae + 2 e⁻", "ωB97M-V": 10.3, "PBE0-D3(BJ)": 10.24, "r²SCAN-D4": 10.32, "B2GP-PLYP-D3(BJ)": 10.57, "CCSD(T)": 10.53}, {"member": "e⁻ + GaMe(dmae) → GaMe⁺ + dmae + 2 e⁻", "ωB97M-V": 10.57, "PBE0-D3(BJ)": 10.42, "r²SCAN-D4": 10.46, "B2GP-PLYP-D3(BJ)": 10.79}, {"member": "e⁻ + GaMe2(dmae) → GaMe2⁺ + dmae + 2 e⁻", "ωB97M-V": 10.6, "PBE0-D3(BJ)": 10.35, "r²SCAN-D4": 10.33, "B2GP-PLYP-D3(BJ)": 10.8}], "agreement": {"margin": 0.05, "all methods": {"on_each_member's_sign": {"agree": 3, "disagree": 0}, "on_each_pair's_order": {"agree": 1, "disagree": 0, "too_close_to_tell": 2}}, "PBE0-D3(BJ) against ωB97M-V": {"on_each_member's_sign": {"agree": 3, "disagree": 0}, "on_each_pair's_order": {"agree": 2, "disagree": 0, "too_close_to_tell": 1}, "mean_difference": -0.153, "mean_absolute_difference_as_percent_of_the_mean_size": 1.5, "mean_absolute_difference_in_changes_between_members_as_percent_of_their_mean_size": 63.3}, "r²SCAN-D4 against ωB97M-V": {"on_each_member's_sign": {"agree": 3, "disagree": 0}, "on_each_pair's_order": {"agree": 1, "disagree": 0, "too_close_to_tell": 2}, "mean_difference": -0.12, "mean_absolute_difference_as_percent_of_the_mean_size": 1.3, "mean_absolute_difference_in_changes_between_members_as_percent_of_their_mean_size": 96.7}, "B2GP-PLYP-D3(BJ) against ωB97M-V": {"on_each_member's_sign": {"agree": 3, "disagree": 0}, "on_each_pair's_order": {"agree": 2, "disagree": 0, "too_close_to_tell": 1}, "mean_difference": 0.23, "mean_absolute_difference_as_percent_of_the_mean_size": 2.2, "mean_absolute_difference_in_changes_between_members_as_percent_of_their_mean_size": 23.3}}}, {"quantity": "the threshold at 0 K of dissociative attachment, with the electron on what remains, in eV", "methods_and_checks": ["A threshold is the least energy that an electron has to bring for the parts at rest, with no barrier or resonance calculated, and a negative one means that the step gives out energy. Single points in PySCF, in a triple-zeta basis with diffuse functions (quadruple zeta for CCSD(T)), on ωB97X-D3(BJ) structures, with a shared spin–orbit shift and, unless the value is vertical, zero-point energy. A member may never have been made. Each ion has the lowest form that any start reached. Other isomers weren't searched for, and may lie lower. Thresholds of attachment aren't checked against measurements."], "members": [{"member": "e⁻ + Ga(dmae) → Ga⁻ + dmae", "note": "One determinant may give only part of the spin–orbit lowering of the free Ga⁻, so thresholds that produce it may be too high.", "ωB97M-V": 4.21, "PBE0-D3(BJ)": 3.87, "r²SCAN-D4": 3.74, "B2GP-PLYP-D3(BJ)": 4.45, "CCSD(T)": 4.31}, {"member": "e⁻ + GaMe2(dmae) → GaMe2⁻ + dmae", "ωB97M-V": 3.74, "PBE0-D3(BJ)": 3.55, "r²SCAN-D4": 3.44, "B2GP-PLYP-D3(BJ)": 3.99}], "agreement": {"margin": 0.05, "all methods": {"on_each_member's_sign": {"agree": 2, "disagree": 0}, "on_each_pair's_order": {"agree": 1, "disagree": 0}}, "PBE0-D3(BJ) against ωB97M-V": {"on_each_member's_sign": {"agree": 2, "disagree": 0}, "on_each_pair's_order": {"agree": 1, "disagree": 0}, "mean_difference": -0.265, "mean_absolute_difference_as_percent_of_the_mean_size": 6.7, "mean_absolute_difference_in_changes_between_members_as_percent_of_their_mean_size": 31.9}, "r²SCAN-D4 against ωB97M-V": {"on_each_member's_sign": {"agree": 2, "disagree": 0}, "on_each_pair's_order": {"agree": 1, "disagree": 0}, "mean_difference": -0.385, "mean_absolute_difference_as_percent_of_the_mean_size": 9.7, "mean_absolute_difference_in_changes_between_members_as_percent_of_their_mean_size": 36.2}, "B2GP-PLYP-D3(BJ) against ωB97M-V": {"on_each_member's_sign": {"agree": 2, "disagree": 0}, "on_each_pair's_order": {"agree": 1, "disagree": 0}, "mean_difference": 0.245, "mean_absolute_difference_as_percent_of_the_mean_size": 6.2, "mean_absolute_difference_in_changes_between_members_as_percent_of_their_mean_size": 2.1}}}]}